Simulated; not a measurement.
{"formula": "TiV2Ru3", "space_group": "P4/mmm", "property": "plasma frequency and Fermi velocity", "method": {"name": "r²SCAN", "program": "The DFT code and BoltzTraP2 26.3.1", "known_error": "In our tests on 28 metals, its plasma frequencies missed the measured ones by 13% in the median and were mostly too high, most of all in the magnets Fe and FeSn, at 1.7 and 2.6 times the measured."}, "notes": ["BoltzTraP2 interpolated the bands from 10808 irreducible k-points. The sums over the Fermi surface are at 300 K, without spin–orbit coupling. The plasma frequency is Drude's, unscreened. All electrons are taken to have one mean free path λ, which isn't calculated. Correlations that make electrons heavier are left out.", "These are the figures of the magnetic order that is given, and can change much with that order.", "The remaining notes are on the crystal's structure and ground state.", "r²SCAN can give a metal moments that are too large, or that the real one lacks, and can choose the wrong order."], "caution": "The crystal's structure or ground state is in some doubt; see the notes after the results.", "structure": {"cell": {"a": 3.027, "c": 9.011}, "sites": [["Ti", "1a", 0, 0, 0], ["V", "2g", 0, 0, 0.3371], ["Ru", "1d", 0.5, 0.5, 0.5], ["Ru", "2h", 0.5, 0.5, 0.1708]], "relaxed_in": "r²SCAN", "starting_structure": "a calculated one from the Alexandria database"}, "values": {"plasma_frequency_eV": 3.79, "rms_fermi_velocity_1e5_m_per_s": 3.23, "resistivity_times_mean_free_path_1e-16_ohm_m2": 13.3, "lowest_plasma_frequency_eV": 3.23, "highest_plasma_frequency_eV": 4.03, "resistivity_times_mean_free_path_along_best_axis_1e-16_ohm_m2": 11.4, "resistivity_times_mean_free_path_along_worst_axis_1e-16_ohm_m2": 19.9, "spin_polarisation_of_current_percent": -20}, "ground_state": {"method": "r²SCAN", "program": "dft", "energy_above_hull_meV_per_atom": 30, "magnetic_order": "ferromagnetic"}, "notes_on_the_results": {"notes": ["The plasma frequency is 4.03 eV in the ab plane and 3.23 along c, with a root mean square of 3.79.", "The resistivity times λ is 11.4 × 10⁻¹⁶ Ω m² in the ab plane and 19.9 along c, with a harmonic mean of 13.3.", "The mean plasma frequency is 2.40 eV for the majority spin and 2.93 eV for the minority spin, which add in squares. In these sums the two spins have 0.57 and 0.16 states per eV and atom, with root-mean-square velocities of 2.32 and 5.35 × 10⁵ m/s. With one relaxation time, the current's spin polarisation is 20%, in favour of the minority spin.", "The remaining notes are on the crystal's structure and ground state.", "A distortion to a lower symmetry strains the crystal by up to 0.5% and shifts atoms by up to 0.09 Å, which is averaged out in the structure that is given."]}, "run_times": {"this_property": ["r²SCAN single point with band energies, 49 runs (12 atoms, 528 k-points, spin-polarised): from 1.7 min to 8.1 min (both of those: bands at 397 k-points) on 4 vCPUs (Intel Xeon), summing to 3.3 h.", "BoltzTraP2, band interpolation and Boltzmann transport, 4 runs (12 atoms): from 10 s (28 bands, 85 irreducible k-points) to 36 s (28 bands, 1,376 irreducible k-points) on 4 vCPUs (AMD EPYC), summing to 74 s.", "BoltzTraP2, band interpolation and Boltzmann transport, 2 runs (12 atoms, 28 bands): 68 s (3,971 irreducible k-points) and 7.8 min (10,808 irreducible k-points) on 32 vCPUs (AMD EPYC).", "Together these used 18 vCPU-hours."]}}